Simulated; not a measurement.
{"formula": "Sc2MnPt9", "space_group": "P4/mmm", "property": "magnetic ground state among collinear orders", "method": {"name": "r²SCAN", "program": "dft", "known_error": "On metals of V to Ni other than oxides and halides in our tests, it told rightly whether a magnet has a net moment or is an antiferromagnet in 82 of 96, made strong magnets' net moments 14% too large on average, and gave moments to 13 of 22 that have no magnetic order. Its competing phases and elements may have used any of our builds. Put on one zero, their energies agreed within 0.13 meV per atom in nine of ten, but about one magnetic run in fifty ended in another state."}, "notes": ["The moments are spins alone, and a site's is that within a sphere whose radius is about 0.4 of its atom's shortest bond.", "A label such as Pt1 counts that element's sites, in the structure's order.", "The values with spin–orbit coupling rest on a further run, with no atom moved and the spins started along c. All the others leave it out.", "The polarisation is averaged over about 0.1 eV.", "Moments that are too large can reverse the polarisation's sign, as they do in iron.", "In our tests r²SCAN made most magnetic metals' net moments too large, a few by over half. A weak moment can be several times too large, and even a large one may not be real."], "caution": "Some of these results are doubtful; see the notes after them.", "structure": {"cell": {"a": 3.956, "c": 11.878}, "sites": [["Sc", "2g", 0, 0, 0.3309], ["Mn", "1a", 0, 0, 0], ["Pt", "1c", 0.5, 0.5, 0], ["Pt", "2e", 0, 0.5, 0.5], ["Pt", "2h", 0.5, 0.5, 0.332], ["Pt", "4i", 0, 0.5, 0.1634]], "relaxed_in": "r²SCAN", "starting_structure": "a calculated one from the Alexandria database"}, "values": {"magnetic_order": "ferromagnetic", "kind_of_order_is_decided_in_this_method": false, "net_moment_μB_per_formula_unit": 4.62, "magnetisation_T": 0.29, "site_moments_μB": {"Mn": 4.13, "Pt1": 0.13, "Pt4": 0.11}, "spin_polarisation_at_fermi_level_percent": 9, "with_spin_orbit": {"sizes_of_spin_moments_μB": {"Mn": 4.12}, "net_spin_moment_μB_per_formula_unit": 4.59}, "without_it_on_the_same_k_points": {"sizes_of_spin_moments_μB": {"Mn": 4.13}, "net_spin_moment_μB_per_formula_unit": 4.74}, "list_of_orders": [{"order": "parallel spins", "energy_meV_per_magnetic_atom": 0}, {"order": "spins opposed in none of the Mn–Mn pairs at 3.95 Å and all at 11.89 Å", "energy_meV_per_magnetic_atom": 5.6}, {"order": "spins opposed in half of the Mn–Mn pairs at 3.95 Å and none at 11.89 Å", "energy_meV_per_magnetic_atom": 13.8}, {"order": "spins opposed in half of the Mn–Mn pairs at 3.95 Å and all at 11.89 Å", "energy_meV_per_magnetic_atom": 14.3}, {"order": "spins opposed in all of the Mn–Mn pairs at 3.95 Å and none at 11.89 Å", "energy_meV_per_magnetic_atom": 96}]}, "ground_state": {"method": "r²SCAN", "program": "dft", "energy_above_hull_meV_per_atom": 7}, "notes_on_the_results": {"notes": ["By their coarse meshes of k-points, the list's energies can be several meV off.", "The magnetic order is undecided, since the lowest states are too close to rank with confidence. One of them has opposed spins and no net moment, and the values are for another.", "This is the lowest state found from seven collinear starts. The list's distances and energies, per Mn, are from rougher runs with fewer k-points, on the structure relaxed from parallel spins. With the full k-points, and relaxed only where that promised a gain, the best other state lies 2.2 meV per Mn higher. The list leaves out further states, from +18.0 up."]}}